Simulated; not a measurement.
{"formula": "Ca3Te2Se", "space_group": "P-3m1", "property": "refractive index and optical absorption", "method": {"name": "r²SCAN+rVV10 by independent particles, moved to HSE06's gap, without excitons, local fields, phonons or spin–orbit coupling", "program": "dft", "known_error": "In our tests on 54 crystals with direct gaps over 1.2 eV, it missed the refractive index measured below the gap by 3% on average, while Abbe numbers were about a quarter too high, and absorption near the edge was often only half the measured."}, "notes": ["If p, d or f levels of Te form a band edge, spin–orbit coupling mixes them, which can shrink the spread between polarisations.", "The onsets share the error of HSE06's gap. In our tests on 150 semiconductors to which it gave 1 to 4 eV, HSE06 missed the measured gap by 0.3 eV on average, and was up to about 1 eV too narrow in ionic ones.", "The remaining notes are on the crystal's structure and ground state.", "The gap in r²SCAN+rVV10 is typically 20 to 30% too narrow, by our tests.", "With spin–orbit coupling a gap in r²SCAN+rVV10 is usually too narrow, so it needn't be nearer the real one than the gap without."], "caution": "Some of these results are doubtful; see the notes after them.", "values": {"refractive_index_at_long_wavelengths": 2.38, "electronic_permittivity": 5.64, "refractive_index_at_589_nm": 2.53, "birefringence_at_long_wavelengths": 0.003, "birefringence_at_589_nm": 0.001, "abbe_number": null, "onset_of_direct_absorption_at_1_per_μm_eV": 3.35, "onset_above_band_gap_eV": 1.08, "onset_of_direct_absorption_at_10_per_μm_eV": 3.61, "direct_absorption_at_589_nm_per_μm": 0, "efficiency_of_an_ideal_solar_cell_0.5_μm_thick_by_direct_absorption_percent": 1.2}, "structure": {"cell": {"a": 4.382, "c": 10.756}, "sites": [["Ca", "1a", 0, 0, 0], ["Ca", "2d", "1/3", "2/3", 0.3474], ["Te", "2d", "1/3", "2/3", 0.8266], ["Se", "1b", 0, 0, 0.5]], "relaxed_in": "r²SCAN+rVV10", "starting_structure": "a calculated one from the Open Quantum Materials Database"}, "ground_state": {"method": "r²SCAN+rVV10", "program": "dft", "energy_above_hull_meV_per_atom": 18, "magnetic_order": "none"}, "notes_on_the_results": {"notes": ["Every transition is moved up by 0.49 eV, which makes the least direct gap 3.35 eV, as in HSE06. The band gap in HSE06 is 2.28 eV, and without phonons nothing is absorbed between the two.", "The transition across r²SCAN+rVV10's least direct gap, at M, is allowed: its Kane energy 2|p|²/m is 1.97 eV, as a mean over polarisations (2.9 across c and 0.00 along c).", "Some polarisation reaches 1 per μm at 3.35 eV, and at 3.59 eV all of them do, a spread of 0.23 eV. By axis, it is first reached at 3.35 eV across c and 3.59 eV along c.", "Up to 10 eV, the mean ε₂, smoothed by 0.1 eV, has a peak of 9.5 at 6.1 eV.", "The mean index rises by 0.1337 from 656 to 486 nm, for an Abbe number of 11.5, which doesn't count, since with phonons the crystal would absorb some of that light across its indirect gap.", "Sunlight (AM1.5G) offers 9.3 mA/cm² above the band gap of 2.28 eV, of which a film 500 nm thick on a mirror, with no reflection at its front, absorbs 0.7 by direct transitions. With only the radiative loss of a perfect absorber with that gap, a film's efficiency would be 1.2%. With so indirect a gap a real film also absorbs with a phonon's help, as silicon does, and could be far more efficient.", "Spin–orbit coupling, which is left out, narrows the least direct gap by 0.24 eV, and may move the onsets by as much."]}, "run_times": {"this_property": ["HSE06 single point with band energies (6 atoms, 81 k-points, bands at 2 k-points): 18 s on 16 vCPUs (AMD EPYC).", "r²SCAN+rVV10 single point with independent-particle optics (6 atoms, 144 k-points, 86 bands, k·p interpolation between the k-points): 29 s on 4 vCPUs (AMD EPYC).", "r²SCAN+rVV10 single point with independent-particle optics (6 atoms, 144 k-points, 1 k-point for the optics, 29 empty bands): 14 s on 4 vCPUs (AMD EPYC).", "Together these used 7.7 vCPU-minutes."]}}